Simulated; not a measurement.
{"material": "amorphous La₂O₃", "defect": "Mo in place of La", "method": "These results are calculated by density functional theory, in the hybrid HSE06 unless a key names another functional. The film is modelled by 6 periodic cells, with no surface, which were chosen from 9 for a low energy and a wide gap. First the learned potential PET-MAD-S 1.6 quenched them from the melt at about 400 K/ps, with springs to keep hot anions from pairing. r²SCAN then aged each by keeping whichever of over 100 local disturbances lowered it, and r²SCAN+rVV10 relaxed it to zero stress. Plain r²SCAN then relaxed its atoms once more. Each site is a random La atom of a cell. The film only relaxes about the defect, and isn't melted or annealed with it, so an impurity that was there during growth may be bonded otherwise. Our plane-wave PAW DFT code relaxed each charge at fixed volume and spin, first in r²SCAN (500 eV) from distorted starts and from the neighbouring charges' structures, and then in HSE06 (450 eV) from the best of those, at Γ. Spin–orbit coupling and zero-point motion are left out. Charged cells have Kumagai and Oba's correction, and vertical levels that of Gake et al., both in our own code, with the film's dielectric constants from perturbation theory in r²SCAN, at Γ in one to three of its cells.", "known_error": "In our tests, mostly on vacancies, H and main-group guests in oxides and nitrides, a site's thermodynamic level in HSE06 moved by 0.05 eV in VASP at the same structures (root mean square), by 0.2 in a cell four times as large, and by 0.2 with 60% more starts, which moved a mean of six sites by 0.1. Most hardly moved, and a few by 1 eV or more. Those starts moved HSE06's vertical levels by 0.4 eV, and formation energies in both HSE06 and r²SCAN by 0.2, apart from two sites in Si₃N₄. Where we compared them, HSE06's gaps of such cells lay from about 1.5 eV under measured ones (SiO₂ and AlN) to about 1 over (Nb₂O₅), so whether a level near an edge is in a real film's gap isn't settled.", "check_against_measurements": "In HSE06, eleven vertical levels in amorphous oxides were 0.9 eV from measured absorption, photoemission and detrapping energies (root mean square), which misses our bar of 0.6, though an absorption also has the attraction that these leave out. The error in a change was 1.2 eV, against 2.1 for predicting none. HSE06's thermodynamic levels in two silicate glasses failed against redox potentials in melts: under 80% of pairs were in order, and changes were worse than predicting none. A melt compensates each charge and these cells don't, and the errors follow the defect's charge, by about 1 eV for each unit.", "definitions": "A level is the Fermi level at which two relaxed charges are equal in energy, whatever barrier lies between them. A vertical level keeps the atoms of its first charge, and has no attraction between electron and hole. Each method's edges are its own highest filled and lowest empty levels of the same cell with nothing added. They can be tail states, and they and the film's own traps can lie on the miscoordinated atoms that a fast quench leaves. U is the level at which a charge gains an electron less that at which it loses one. It is given only at sites where every carrier is on or beside the defect, and the spin on the Mo changes in both steps with no bond between anions made or broken, so its mean needn't be the difference of the mean levels. A carrier counts as spread if under about half of it lies in a sphere of 15 atoms' volume. So small a cell can't hold a shallow, hydrogen-like state. A state with no unpaired electron is spin-restricted. Each method has its own state of each charge, which is the lowest that it found, except that one with a spread carrier has to be 0.7 eV lower to count, and one with a carrier trapped elsewhere 0.5 eV. Charges that weren't tried can be lower, as the film itself can trap further carriers. A bond is any contact within 0.45 Å of the covalent radii's sum that no third atom bridges at over 80°. Formation energies have the Fermi level at the method's own valence edge, and exchange atoms with bcc Mo and double hcp La. They leave out what the glass itself gained, where undoing the defect shows a gain. If the Mo held all the change, its formal valence would be the charge plus 3.", "charges_tried": ["+3", "+2", "+1", "0", "−1"], "sites": 5, "further_sites_left_out_as_their_cells_began_to_crystallise_in_the_search": ["site 3 of 6"], "levels": [{"charges": "+3/+2", "above_valence_edge_in_hse06_ev": {"mean": 2.34, "standard_deviation": 0.14, "sites": 5}, "below_conduction_edge_in_hse06_ev": {"mean": 2.44, "standard_deviation": 0.18, "sites": 5}, "above_valence_edge_by_site_in_hse06_ev": [2.22, 2.29, 2.57, 2.35, 2.28], "above_valence_edge_in_r2scan_ev": {"mean": 1.83, "standard_deviation": 0.13, "sites": 5}}, {"charges": "+2/+1", "above_valence_edge_in_hse06_ev": {"mean": 2.87, "standard_deviation": 0.12, "sites": 5}, "below_conduction_edge_in_hse06_ev": {"mean": 1.91, "standard_deviation": 0.11, "sites": 5}, "above_valence_edge_by_site_in_hse06_ev": [2.88, 2.85, 3.05, 2.82, 2.74], "above_valence_edge_in_r2scan_ev": {"mean": 2.23, "standard_deviation": 0.13, "sites": 5}}, {"charges": "+1/0", "above_valence_edge_in_hse06_ev": {"mean": 3.35, "standard_deviation": 0.23, "sites": 5}, "below_conduction_edge_in_hse06_ev": {"mean": 1.42, "standard_deviation": 0.29, "sites": 5}, "above_valence_edge_by_site_in_hse06_ev": [3.22, 3.14, 3.5, 3.69, 3.22], "above_valence_edge_in_r2scan_ev": {"mean": 2.66, "standard_deviation": 0.2, "sites": 5}}, {"charges": "0/−1", "above_valence_edge_in_hse06_ev": {"mean": 3.85, "standard_deviation": 0.43, "sites": 5}, "below_conduction_edge_in_hse06_ev": {"mean": 0.92, "standard_deviation": 0.44, "sites": 5}, "above_valence_edge_by_site_in_hse06_ev": [4.1, 3.6, 4.01, 3.25, 4.31], "above_valence_edge_in_r2scan_ev": {"mean": 3.16, "standard_deviation": 0.42, "sites": 5}}, {"charges": "+1/−1", "above_valence_edge_in_hse06_ev": {"mean": 3.6, "standard_deviation": 0.18, "sites": 5}, "below_conduction_edge_in_hse06_ev": {"mean": 1.17, "standard_deviation": 0.22, "sites": 5}, "above_valence_edge_by_site_in_hse06_ev": [3.66, 3.37, 3.75, 3.47, 3.77], "above_valence_edge_in_r2scan_ev": {"mean": 2.91, "standard_deviation": 0.19, "sites": 5}}], "vertical_levels": [{"from_charge": "+3", "to_charge": "+2", "above_valence_edge_in_hse06_ev": {"mean": 3.49, "standard_deviation": 0.12, "sites": 5}, "below_conduction_edge_in_hse06_ev": {"mean": 1.29, "standard_deviation": 0.16, "sites": 5}, "above_valence_edge_by_site_in_hse06_ev": [3.43, 3.4, 3.68, 3.52, 3.4]}, {"from_charge": "+2", "to_charge": "+3", "above_valence_edge_in_hse06_ev": {"mean": 1.21, "standard_deviation": 0.15, "sites": 5}, "below_conduction_edge_in_hse06_ev": {"mean": 3.57, "standard_deviation": 0.18, "sites": 5}, "above_valence_edge_by_site_in_hse06_ev": [1.1, 1.18, 1.47, 1.16, 1.14]}, {"from_charge": "+2", "to_charge": "+1", "above_valence_edge_in_hse06_ev": {"mean": 4.01, "standard_deviation": 0.16, "sites": 4}, "below_conduction_edge_in_hse06_ev": {"mean": 0.78, "standard_deviation": 0.14, "sites": 4}, "above_valence_edge_by_site_in_hse06_ev": [4.02, 3.94, 4.23, null, 3.86], "notes_on_hse06": ["At 1 of the 5 sites there is no value, as a carrier lay away from the defect, the orbital nearest the gap wasn't the defect's, the changed state wasn't found on it, or a calculation failed. The mean leaves such sites out."]}, {"from_charge": "+1", "to_charge": "+2", "above_valence_edge_in_hse06_ev": {"mean": 1.64, "standard_deviation": 0.16, "sites": 5}, "below_conduction_edge_in_hse06_ev": {"mean": 3.14, "standard_deviation": 0.13, "sites": 5}, "above_valence_edge_by_site_in_hse06_ev": [1.74, 1.58, 1.85, 1.43, 1.59]}, {"from_charge": "+1", "to_charge": "0", "above_valence_edge_in_hse06_ev": {"mean": 4.55, "standard_deviation": 0.14, "sites": 4}, "below_conduction_edge_in_hse06_ev": {"mean": 0.25, "standard_deviation": 0.14, "sites": 4}, "above_valence_edge_by_site_in_hse06_ev": [4.47, 4.67, 4.66, null, 4.4], "notes_on_hse06": ["At 1 of the 5 sites there is no value, as a carrier lay away from the defect, the orbital nearest the gap wasn't the defect's, the changed state wasn't found on it, or a calculation failed. The mean leaves such sites out."]}, {"from_charge": "0", "to_charge": "+1", "above_valence_edge_in_hse06_ev": {"mean": 2.03, "standard_deviation": 0.15, "sites": 5}, "below_conduction_edge_in_hse06_ev": {"mean": 2.74, "standard_deviation": 0.19, "sites": 5}, "above_valence_edge_by_site_in_hse06_ev": [1.98, 1.87, 2.28, 2.01, 2.02]}, {"from_charge": "−1", "to_charge": "0", "above_valence_edge_in_hse06_ev": {"mean": 2.19, "standard_deviation": 0.32, "sites": 5}, "below_conduction_edge_in_hse06_ev": {"mean": 2.59, "standard_deviation": 0.32, "sites": 5}, "above_valence_edge_by_site_in_hse06_ev": [2.22, 2.11, 2.59, 1.72, 2.32]}], "u_by_charge_in_hse06_ev": {"+2": {"mean": 0.53, "standard_deviation": 0.08, "sites": 5}, "+1": {"mean": 0.48, "standard_deviation": 0.23, "sites": 5}, "0": {"mean": 0.5, "standard_deviation": 0.59, "sites": 5}}, "states_in_hse06": [{"charge": "+3", "sites_where_it_is_the_lowest_of_the_charges_tried_somewhere_in_the_gap": 5, "sites_by_unpaired_electrons": {"0": 5}, "bonds_of_the_added_Mo": {"O": {"mean_number": 5.4, "mean_length_angstrom": 1.89}}, "formation_energy_in_r2scan_ev": {"mean": -1.41, "standard_deviation": 0.41, "sites": 5}}, {"charge": "+2", "sites_by_where_its_carriers_lie": {"on or beside the defect": 5}, "sites_where_it_is_the_lowest_of_the_charges_tried_somewhere_in_the_gap": 5, "sites_by_unpaired_electrons": {"1": 5}, "sites_by_element_with_most_spin": {"Mo": 5}, "spin_on_the_added_Mo_where_the_state_has_unpaired_electrons": {"mean": 0.77, "standard_deviation": 0.02, "sites": 5}, "bonds_of_the_added_Mo": {"O": {"mean_number": 5.4, "mean_length_angstrom": 1.97}}, "formation_energy_in_r2scan_ev": {"mean": 0.41, "standard_deviation": 0.32, "sites": 5}}, {"charge": "+1", "sites_by_where_its_carriers_lie": {"on or beside the defect": 5}, "sites_where_it_is_the_lowest_of_the_charges_tried_somewhere_in_the_gap": 5, "sites_by_unpaired_electrons": {"2": 5}, "sites_by_element_with_most_spin": {"Mo": 5}, "spin_on_the_added_Mo_where_the_state_has_unpaired_electrons": {"mean": 1.56, "standard_deviation": 0.03, "sites": 5}, "bonds_of_the_added_Mo": {"O": {"mean_number": 5.6, "mean_length_angstrom": 2.06}}, "formation_energy_in_r2scan_ev": {"mean": 2.65, "standard_deviation": 0.27, "sites": 5}}, {"charge": "0", "sites_by_where_its_carriers_lie": {"on or beside the defect": 5}, "sites_where_it_is_the_lowest_of_the_charges_tried_somewhere_in_the_gap": 4, "sites_by_unpaired_electrons": {"3": 5}, "sites_by_element_with_most_spin": {"Mo": 5}, "spin_on_the_added_Mo_where_the_state_has_unpaired_electrons": {"mean": 2.37, "standard_deviation": 0.04, "sites": 5}, "bonds_of_the_added_Mo": {"O": {"mean_number": 5.6, "mean_length_angstrom": 2.16}}, "formation_energy_in_r2scan_ev": {"mean": 5.31, "standard_deviation": 0.36, "sites": 5}}, {"charge": "−1", "sites_by_where_its_carriers_lie": {"on or beside the defect": 5}, "sites_where_it_is_the_lowest_of_the_charges_tried_somewhere_in_the_gap": 5, "sites_by_unpaired_electrons": {"4": 4, "2": 1}, "sites_by_element_with_most_spin": {"Mo": 5}, "spin_on_the_added_Mo_where_the_state_has_unpaired_electrons": {"mean": 2.83, "standard_deviation": 0.72, "sites": 5}, "bonds_of_the_added_Mo": {"O": {"mean_number": 4.4, "mean_length_angstrom": 2.17}, "La": {"mean_number": 0.2, "mean_length_angstrom": 4.03}}, "formation_energy_in_r2scan_ev": {"mean": 8.47, "standard_deviation": 0.2, "sites": 5}}], "film": {"cells": 6, "atoms_in_a_cell": {"La": 42, "O": 63}, "atoms_of_all_its_cells_by_number_of_bonds_in_r2scan": {"La": {"5": 21, "6": 139, "7": 86, "8": 6}, "O": {"3": 15, "4": 277, "5": 82, "6": 4}}, "density_in_r2scan_rvv10_g_per_cm3": 6.2, "static_dielectric_constant_in_r2scan": 27.33, "electronic_dielectric_constant_in_r2scan": 4.31, "gap_in_hse06_ev": 4.76, "gap_in_r2scan_ev": 3.74, "cells_found_to_trap_one_hole_stably_with_nothing_added_in_hse06": "6 of 6", "level_of_that_hole_above_valence_edge_in_hse06_ev": {"mean": 0.87, "standard_deviation": 0.08, "sites": 6}, "cells_found_to_trap_one_electron_stably_with_nothing_added_in_hse06": "6 of 6", "level_of_that_electron_above_valence_edge_in_hse06_ev": {"mean": 4.09, "standard_deviation": 0.18, "sites": 6}}, "run_times": ["a batch of r²SCAN relaxations in our DFT code, 164 runs (105 atoms): 15 to 607 s each on 16 vCPUs (AMD EPYC, Intel Xeon).", "a batch of HSE06 relaxations in our DFT code, 54 runs (105 atoms): 52 to 950 s each on 16 vCPUs (AMD EPYC, Intel Xeon).", "a batch of HSE06 single points in our DFT code, 6 runs (105 atoms): 575 to 1,002 s each on 16 vCPUs (AMD EPYC)."]}